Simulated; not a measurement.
{"formula": "Na6Ca3P4S16", "space_group": "R3m", "property": "relaxed structure and formation energy", "method": {"name": "r²SCAN", "program": "dft", "known_error": "On compounds other than oxides and halides in our tests, it missed measured formation enthalpies by 0.06 eV per atom and volumes by 1.6% on average. Its competing phases and elements may have used any of our builds. Put on one zero, their energies agreed within 0.13 meV per atom in nine of ten, but about one magnetic run in fifty ended in another state."}, "notes": ["A learned potential took the relaxation's first steps, and DFT finished it. No distortion of lower symmetry was looked for, except any that an order of spins or orbitals brings, so the crystal may be unstable against one.", "The hull is built from a list of measured and predicted phases of these elements, in the same method. Most of those were relaxed by a learned potential and then loosely by DFT, which in a few left the potential's cell as it was.", "A label such as P1 counts that element's sites, in the structure's order.", "The formation energy is relative to bcc Na, fcc Ca, black P (measured enthalpies usually start from red P or else from white P, which lies higher) and orthorhombic S₈.", "Our list of phases has no other structure of this formula, so none was compared.", "The gap in r²SCAN is typically 20 to 30% too narrow, by our tests."], "values": {"formation_energy_eV_per_atom": -1.192, "energy_above_hull_meV_per_atom": 0, "cohesive_energy_eV_per_atom": 3.73, "band_gap_eV": 2.74, "gap_is_direct": true, "least_direct_gap_eV": 2.74, "density_g_per_cm3": 2.33, "volume_Å3_per_atom": 21.99, "magnetic_order": "none", "dimensions_of_bonding": 3, "is_polar": true, "nearest_neighbours_Å": {"P–S": 2.05, "Na–S": 2.75, "Ca–S": 2.81}, "neighbours": {"Na": "6 S at 2.75 to 3.10 Å [1 more S at 3.69 Å]", "Ca": "8 S at 2.81 to 3.34 Å [CaS₈ triangular dodecahedron]", "P1 and P2": "4 S at 2.05 to 2.08 Å", "S1": "1 P at 2.08 Å and 3 Ca at 2.81 Å", "S2 and S4": "1 P at 2.05 to 2.06 Å, 2 Na at 2.99 to 3.00 Å and 2 Ca at 3.05 to 3.23 Å", "S3": "1 P at 2.05 Å, 4 Na (2 at 2.91 and 2 at 3.10 Å) and 1 Ca at 3.34 Å", "S5": "1 P at 2.05 Å, 2 Na at 2.75 and 2.81 Å and 1 Ca at 2.83 Å"}, "shortest_distances_of_other_pairs_Å": {"Ca–P": 3.46, "Na–Na": 3.73, "Na–Ca": 3.83}, "lowest_mixture_of_other_formulas": [{"formula": "NaCaPS4", "space_group": "P2_1/m", "share_of_atoms": 0.724, "formation_energy_eV_per_atom": -1.24, "structure_is_from": "Alexandria"}, {"formula": "Na3PS4", "space_group": "P-42_1c", "share_of_atoms": 0.276, "formation_energy_eV_per_atom": -1.055, "structure_is_from": "the Materials Project"}], "energy_above_that_mixture_meV_per_atom": -4}, "structure": {"cell": {"a": 19.101, "c": 6.055}, "sites": [["Na", "18c", 0.0222, 0.2394, 0], ["Ca", "9b", 0.2489, 0.7511, 0.1278], ["P", "3a", 0, 0, 0.8534], ["P", "9b", 0.1608, 0.8392, 0.4354], ["S", "3a", 0, 0, 0.5092], ["S", "9b", 0.0995, 0.9005, 0.3703], ["S", "9b", 0.1722, 0.8278, 0.7689], ["S", "9b", 0.2738, 0.7262, 0.6126], ["S", "18c", 0.0995, 0.3717, 0.2894]], "relaxed_in": "r²SCAN", "before_relaxation": {"source": "a guess, made by putting other elements into another crystal's structure, and relaxing or resizing it with learned potentials", "space_group": "R3m", "cell": {"a": 19.089, "c": 6.071}, "sites": [["Na", "18c", 0.0238, 0.2393, 0], ["Ca", "9b", 0.2487, 0.7513, 0.1253], ["P", "3a", 0, 0, 0.8629], ["P", "9b", 0.1609, 0.8391, 0.4404], ["S", "3a", 0, 0, 0.519], ["S", "9b", 0.0995, 0.9005, 0.379], ["S", "9b", 0.1733, 0.8267, 0.7725], ["S", "9b", 0.2738, 0.7262, 0.6214], ["S", "18c", 0.0993, 0.3714, 0.2927]]}}, "notes_on_the_results": {"notes": ["Through its 6 S, Na shares a face with 1 Ca, edges with 2 Na, 2 Ca and 2 P, and corners with 6 Na (Na–S–Na 85 to 161°), 1 Ca and 2 P. Through its 8 S, Ca shares faces with 2 Na, edges with 4 Na, 2 Ca and 2 P, and corners with 2 Na, 2 Ca and 4 P. Through its 4 S, P1 shares edges with 3 Ca, and corners with 6 Na and 3 Ca. Through its 4 S, P2 shares edges with 4 Na and 1 Ca, and corners with 2 Na and 3 Ca.", "The relaxed crystal is itself among the listed phases, one built by analogy with a form of Na₆Pb₃P₄S₁₆.", "No moments survive from a start with parallel spins.", "The band gap is direct, at the zone-boundary point k = (0, 1, 0.5). Here k is in the reciprocal axes of the conventional cell."]}, "run_times": {"relaxation_and_ground_state": ["The learned potential PET-MAD, first guess at the structure, which DFT may not use (29 atoms): 14 s on 4 vCPUs (AMD EPYC).", "r²SCAN single point (29 atoms, 16 k-points, spin-polarised): 37 s on 4 vCPUs (Intel Xeon).", "r²SCAN single point (29 atoms, 64 k-points): 19 s on 16 vCPUs (Intel Xeon).", "r²SCAN relaxation (29 atoms, 16 k-points, 7 steps): 7 s on 16 vCPUs (AMD EPYC).", "r²SCAN single point with band energies, 3 runs (29 atoms, 16 k-points): from 14 s (bands at 23 k-points) to 22 s (bands at 28 k-points) on 16 vCPUs, summing to 56 s.", "Together these used 25 vCPU-minutes."]}}